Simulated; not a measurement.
{"formula": "Ba2Ru3O10", "space_group": "C2/m", "property": "lattice thermal conductivity", "of": {"temperature_K": 300}, "method": {"name": "the phonons' Boltzmann equation with three-phonon, four-phonon and isotope scattering but none by electrons or spins, and wave-like tunnelling between branches, on forces from r²SCAN", "program": "The DFT code, phono3py 4.13 and FourPhonon 1.3, with our own scripts for the force constants", "known_error": "In our test on six metals, against the lattice's part in published calculations that have the electrons' scattering, three came within 15% and three were about 2 to 4 times too high, and four carbides and nitrides that we checked for their high values were 4 to 9 times too high."}, "notes": ["The crystal is taken as perfectly ordered, and any mixing of its elements on one kind of site, as in a solid solution, would usually lower the conductivity, and greatly if their masses differ widely.", "The conductivity is a mean over directions, for the perfect lattice as it is at 0 K, whether or not that survives to this temperature.", "The force constants were fitted to the forces in 36 randomly displaced supercells, without the long-range forces of Born charges, which need a gap.", "In r²SCAN the crystal has no gap, or one of under 0.1 eV. Heat that electrons carry, which is most of a good metal's, is left out, and so is their scattering of phonons. In our test, InAs, InSb and black phosphorus, whose calculated gaps are under 0.1 eV, came within 13% of their measured conductivities. Cu, TiC and θ-TaN came within 15% of the lattice's part in published calculations that have that scattering, but W was 4 times as high. Al was about 2 to 3.5 times as high as published even without it. TiN, HfN, TaC and NbC, which were checked for their high values, were 4 to 9 times as high as published lattice parts.", "The strongest bonds set the cubic forces' share, which says little of a loosely held atom.", "The carriers' medians are weighted by the heat that each mode carries, and that of the free path needn't be the product of the other two. These medians follow whichever modes still carry the heat, so more scattering can raise them.", "Branches are counted from the lowest at each wavevector.", "The phonons' mesh has 210 wavevectors, and a listed mode's share of the heat is that of all its equivalent wavevectors together. The modes nearest Γ also stand for the longer waves that the mesh misses, so their shares, and those of the lowest frequencies, depend on the mesh.", "Tunnelling between branches is in the conductivity, and is left out of the shares of the heat and of the medians.", "An element's sites are numbered in the order in which the structure lists them.", "The heat capacity and the diffusivity too are the vibrations' alone.", "The supercells' electrons are smeared by 0.2 eV, which weakens any anomaly that comes from the Fermi surface.", "Wavevectors q are in the reciprocal axes of the conventional cell.", "The remaining notes are on the crystal's structure and ground state.", "Without a U, r²SCAN can turn an insulating oxide or halide with moments into a metal.", "r²SCAN can give a metal moments that are too large, or that the real one lacks, and can choose the wrong order."], "caution": "Some of these results are doubtful; see the notes after them.", "structure": {"cell": {"a": 18.344, "b": 5.856, "c": 7.826, "beta": 112.14}, "sites": [["Ba", "4i", 0.1117, 0, 0.7279], ["Ba", "4i", 0.2133, 0, 0.2988], ["Ru", "4g", 0, 0.2603, 0], ["Ru", "4i", 0.3189, 0, 0.9822], ["Ru", "4i", 0.4184, 0, 0.5259], ["O", "4e", 0.25, 0.25, 0], ["O", "4h", 0, 0.2951, 0.5], ["O", "4i", 0.0198, 0, 0.1616], ["O", "4i", 0.269, 0, 0.7324], ["O", "4i", 0.3633, 0, 0.2625], ["O", "4i", 0.4747, 0, 0.8042], ["O", "8j", 0.1082, 0.2657, 0.0191], ["O", "8j", 0.1367, 0.2599, 0.4566]], "relaxed_in": "r²SCAN", "starting_structure": "a calculated one from the Alexandria database"}, "values": {"conductivity_W_per_m_K": 1.6, "conductivity_by_axis_W_per_m_K": {"a": 1.7, "b": 1.5, "c": 1.6}, "principal_conductivities_W_per_m_K": [1.5, 1.6, 1.8], "isotopically_pure_conductivity_W_per_m_K": 1.6, "conductivity_in_100_nm_grains_W_per_m_K": 1.4, "conductivity_by_axis_within_one_100_nm_grain_W_per_m_K": {"a": 1.4, "b": 1.3, "c": 1.4}, "frequency_below_which_heat_is_carried_in_100_nm_grains_cm-1": {"50%": 64, "90%": 310}, "percent_of_heat_by_the_lowest_three_branches_in_100_nm_grains": 53, "lattice_thermal_diffusivity_mm2_per_s": 0.65, "isochoric_heat_capacity_MJ_per_m3_K": 2.49, "heat_carriers": {"median_free_path_nm": 10, "median_speed_km_per_s": 2.3, "median_lifetime_ps": 4.6, "percent_of_heat_capacity_that_carries_half_the_heat": 0.65}, "frequency_below_which_heat_is_carried_cm-1": {"50%": 53, "90%": 255}, "percent_of_heat_by_frequency_cm-1": {"0 to 50": 47, "50 to 100": 22, "100 to 150": 9, "150 to 200": 6, "200 to 250": 5, "250 to 300": 2, "300 to 350": 1, "350 to 400": 2, "over 400": 5}, "percent_of_heat_by_branch": {"1": 11, "2": 34, "3": 15, "4": 3, "5": 2, "6": 1, "7 to 90": 33}, "modes_that_carry_the_most_heat": [{"branch": 3, "at": "q = (1/3, 0, 0)", "equivalent_wavevectors": 2, "frequency_cm-1": 39, "speed_km_per_s": 5.7, "lifetime_ps": 15, "percent_of_heat": 5.8}, {"branch": 2, "at": "q = (1/3, 0, 0)", "equivalent_wavevectors": 2, "frequency_cm-1": 20, "speed_km_per_s": 3.0, "lifetime_ps": 37, "percent_of_heat": 4.0}, {"branch": 2, "at": "q = (0, 0, 1/5)", "equivalent_wavevectors": 2, "frequency_cm-1": 30, "speed_km_per_s": 3.2, "lifetime_ps": 21, "percent_of_heat": 3.7}, {"branch": 2, "at": "q = (0, 1/7, 0)", "equivalent_wavevectors": 2, "frequency_cm-1": 27, "speed_km_per_s": 3.3, "lifetime_ps": 19, "percent_of_heat": 3.4}, {"branch": 3, "at": "q = (1/3, 0, −1/5)", "equivalent_wavevectors": 2, "frequency_cm-1": 48, "speed_km_per_s": 5.2, "lifetime_ps": 7.3, "percent_of_heat": 3.3}, {"branch": 1, "at": "q = (0, 0, 1/5)", "equivalent_wavevectors": 2, "frequency_cm-1": 28, "speed_km_per_s": 2.9, "lifetime_ps": 21, "percent_of_heat": 3.0}, {"branch": 2, "at": "q = (1/3, 0, −1/5)", "equivalent_wavevectors": 2, "frequency_cm-1": 26, "speed_km_per_s": 2.9, "lifetime_ps": 20, "percent_of_heat": 2.7}, {"branch": 3, "at": "q = (0, 0, 1/5)", "equivalent_wavevectors": 2, "frequency_cm-1": 43, "speed_km_per_s": 4.2, "lifetime_ps": 7.3, "percent_of_heat": 2.1}], "heat_capacity_weighted_anharmonic_linewidth_percent_of_frequency": 3.1, "cubic_forces_at_classical_thermal_displacements_percent_of_harmonic": 17, "four_phonon_percent_of_heat_carrying_phonons_scattering": 13, "tunnelling_percent_of_conductivity": 25}, "ground_state": {"method": "r²SCAN", "program": "dft", "energy_above_hull_meV_per_atom": 24, "magnetic_order": "ferrimagnetic"}, "notes_on_the_results": {"notes": ["The direction of the lowest principal value lies along b.", "The forces are those of the ferrimagnetic state that was calculated, at 0 K. Its spins then have less symmetry than the crystal, so the fit averages the force constants over their domains, and misses the harmonic forces by 3.3%. Heat that the spins carry is left out, and so is their scattering of phonons. That scattering would lower the lattice's part, above all where the spins are disordered.", "The conductivity would be 19% higher without four-phonon scattering, and unchanged in the relaxation-time approximation.", "Our own correction for the longest sound waves, which phono3py's mesh samples poorly, gives 11% of the conductivity.", "The grains' walls are taken to scatter every phonon. The conductivity in grains includes 0.41 W/(m K) of tunnelling, which was calculated again with the walls' scattering added to the modes' widths. The values by axis within one grain include tunnelling.", "Tunnelling isn't calculated again for the mean values without four-phonon scattering and with one isotope of each element, but is held at 0.41 W/(m K).", "By the fitted force constants, the lowest optical mode at Γ is 60 cm⁻¹, with 49% of its kinetic energy on O (43% on O8), 28% on Ru (27% on Ru3) and 23% on Ba (21% on Ba2); and the lowest mode of the waves that double the cell, at the zone-boundary point q = (1, 0, 0), is 33 cm⁻¹, moving the atoms mostly along b, with 41% of its kinetic energy on Ba (32% on Ba2), 36% on Ru (26% on Ru3 and 10% on Ru2) and 23% on O (13% on O8). Under 40 cm⁻¹ the fit can be off by tens of cm⁻¹, and can hide a weak instability. A mode can be low because its atoms are heavy, so these shares needn't show which atom is held most loosely.", "A separate calculation of its harmonic spectrum, by frozen waves, found no imaginary mode at its own wavevectors.", "The remaining notes are on the crystal's structure and ground state.", "In its magnetic order, a distortion strains the crystal by up to 0.5% and shifts atoms by up to 0.08 Å, which is averaged out in the structure that is given.", "The ground state leaves out spin–orbit coupling, which is strong on Ru, and can change or remove the moments, and with them the order and any gap."]}, "run_times": {"this_property": ["Drawing of randomly displaced supercells: 7 s on 4 vCPUs (AMD EPYC).", "r²SCAN single point, 6 runs (300 atoms, spin-polarised): from 7.0 min to 14 min (both of those: 12 k-points) on 32 vCPUs, summing to 56 min.", "r²SCAN single point, 34 runs (spin-polarised): from 4.9 min (180 atoms, 12 k-points) to 13 min (240 atoms, 12 k-points) on 16 vCPUs (AMD EPYC), summing to 5.0 h.", "phono3py and FourPhonon, phonon Boltzmann transport with three-phonon scattering and randomly sampled four-phonon processes, after a fit of force constants to given forces (30 atoms, 210 three-phonon q-points): 15 min on 16 vCPUs (AMD EPYC).", "Together these used 114 vCPU-hours."]}}